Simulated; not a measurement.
{"formula": "MnVO3", "space_group": "P-1", "property": "electric field gradients and quadrupole couplings", "method": {"name": "r²SCAN+U (U = 1.7 eV on Mn and 1 eV on V)", "program": "dft", "known_error": "In our tests on 74 crystals, none a known magnet or with a U, 83 quadrupole couplings lay typically 10% from the measured ones, but small ones can be far off, and in four salts with nearly degenerate d orbitals Fe's Mössbauer splittings were mostly 1.6 to 3 times too large."}, "notes": ["The gradients are for atoms at rest. Vzz is the tensor's principal value of largest size. A coupling is the size of eQVzz/h, for the isotope's tabulated quadrupole moment Q (Stone, IAEA, INDC(NDS)-0833, 2021). A site's number counts its element's sites in the structure's order.", "The gradients are those of the magnetic state, whose order, uneven filling of the orbitals or slight distortion can give a site a gradient or an asymmetry that the structure's symmetry forbids. Where it makes a site's atoms differ, the largest is given. An NQR line leaves out the hyperfine field of that order, which would split it.", "The remaining notes are on the crystal's structure and ground state.", "In our tests on oxides, the gap in r²SCAN with a U missed measured ones by 0.5 eV on average, and was about as often too wide as too narrow.", "r²SCAN+U can choose the wrong magnetic order, or give one to a crystal that really has none.", "With a U, an order of the d orbitals can distort a crystal far more than it really does."], "caution": "Some of these results are doubtful; see the notes after them.", "structure": {"cell": {"a": 5.012, "b": 5.099, "c": 5.515, "alpha": 62.56, "beta": 64.61, "gamma": 61.57}, "sites": [["Mn", "2i", 0.1449, 0.1371, 0.08], ["V", "2i", 0.354, 0.3365, 0.4521], ["O", "2i", 0.0751, 0.4464, 0.2714], ["O", "2i", 0.2805, 0.9343, 0.7293], ["O", "2i", 0.4713, 0.7141, 0.2645]], "relaxed_in": "r²SCAN+U (U = 1.7 eV on Mn and 1 eV on V)", "starting_structure": "a calculated one from the Open Quantum Materials Database"}, "values": {"sites": {"Mn": {"Vzz_1e21_V_per_m2": -2.87, "asymmetry": 0.62, "isotope": "55Mn", "quadrupole_coupling_size_MHz": 22.9, "highest_NQR_line_MHz": 6.46}, "V": {"Vzz_1e21_V_per_m2": 3.69, "asymmetry": 0.72, "Vzz_axis": "towards a neighbouring O", "isotope": "51V", "quadrupole_coupling_size_MHz": 4.64, "highest_NQR_line_MHz": 0.939}, "O1": {"Vzz_1e21_V_per_m2": -2.07, "asymmetry": 0.97, "isotope": "17O", "quadrupole_coupling_size_MHz": 1.28, "highest_NQR_line_MHz": 0.341}, "O2": {"Vzz_1e21_V_per_m2": -2.05, "asymmetry": 0.73, "isotope": "17O", "quadrupole_coupling_size_MHz": 1.27, "highest_NQR_line_MHz": 0.351}, "O3": {"Vzz_1e21_V_per_m2": -3.67, "asymmetry": 0.26, "isotope": "17O", "quadrupole_coupling_size_MHz": 2.27, "highest_NQR_line_MHz": 0.673}}}, "ground_state": {"method": "r²SCAN+U", "program": "dft", "energy_above_hull_meV_per_atom": 13, "magnetic_order": "antiferromagnetic"}, "notes_on_the_results": {"notes": ["By Löwdin's projections, V's d orbitals hold 3.19 electrons, and dxy + dx²−y² − (dxz + dyz)/2 − dz² is +0.53, with z along the axis of Vzz. These counts move charge from anions to cations, so they compare only between sites with like neighbours, and to about 0.03 electron. A positive imbalance makes Vzz more positive, but uneven p orbitals, which aren't counted, often outweigh it.", "Where the asymmetry is near 1, Vzz's sign and axis say little.", "The remaining notes are on the crystal's structure and ground state.", "The crystal's relaxation began in space group R-3 with 10 atoms in the primitive cell, and didn't keep that symmetry.", "The pattern of the opposed spins is in doubt, since the order that was lowest in rougher runs seems to lack a change of structure by which the ground state gained.", "Against the structure on which the magnetic orders were first compared, the lowest one's relaxation strains the crystal by up to 2.9% and shifts atoms by up to 0.08 Å.", "The electrons with a U may settle in several states, and this is the lowest that a search found in this cell."]}, "run_times": {"this_property": ["r²SCAN+U single point with electric field gradients (20 atoms, 196 k-points, spin-polarised): 59 s on 16 vCPUs (AMD EPYC).", "r²SCAN+U single point (20 atoms, 196 k-points, spin-polarised): 55 s on 16 vCPUs (AMD EPYC).", "Together these used 30 vCPU-minutes."]}}